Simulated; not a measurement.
{"material": "amorphous In₅₇Hf₂₅Al₁₈ oxide", "nominal_atomic_percent": {"Al": 6.86, "Hf": 9.52, "In": 21.71, "O": 61.9}, "how_its_cells_were_made": "The learned potential PET-MAD-S 1.6 cooled 6 melts of about 99 atoms (starting temperature 4000 to 4200 K) at 87 to 93 K/ps, with its pressure corrected to DFT's, to 45% of their starting temperature, and then to 300 K in a few ps. VASP, in r²SCAN+rVV10 without spin, then relaxed each glass's atoms and volume at 0 K. Springs kept the hot anions from pairing. So fast a quench leaves more disorder than a real glass has, and the composition may really crystallise or unmix.", "cell": "Number 4 of 6. One cell's values scatter about the glass's.", "atoms_in_the_cell": {"Al": 7, "Hf": 9, "In": 21, "O": 60}, "structure": {"method": "A learned potential's quench, last relaxed in r²SCAN+rVV10 by our DFT code.", "cubic_cell_side_angstrom": 10.777, "positions_angstrom": {"Al": [[10.31, 6.38, 9.94], [7.01, 7.07, 6.92], [10.43, 8.88, 8.22], [6.79, 5.65, 1.64], [2.65, 5.0, 9.46], [2.3, 2.54, 7.1], [4.88, 0.54, 0.16]], "Hf": [[5.41, 9.99, 7.57], [8.87, 7.51, 2.27], [4.46, 1.71, 4.41], [2.74, 10.12, 5.73], [1.09, 5.4, 1.42], [4.75, 4.43, 6.48], [2.18, 1.06, 2.19], [10.58, 0.81, 6.05], [8.56, 1.09, 8.37]], "In": [[2.46, 6.94, 6.62], [7.36, 2.13, 0.84], [2.52, 10.16, 9.02], [1.0, 8.7, 3.6], [0.65, 2.84, 10.11], [4.17, 3.97, 1.27], [4.84, 7.12, 9.42], [7.79, 8.69, 10.25], [7.55, 4.73, 9.32], [8.29, 9.15, 5.22], [7.59, 1.63, 4.87], [7.45, 4.7, 4.6], [5.54, 2.3, 8.75], [6.0, 9.7, 2.57], [10.34, 3.91, 7.29], [3.83, 6.55, 3.42], [10.22, 6.55, 5.69], [9.91, 3.11, 2.51], [10.33, 10.59, 0.45], [1.61, 4.03, 4.41], [2.88, 8.72, 1.17]], "O": [[8.68, 10.52, 9.77], [8.0, 3.02, 3.37], [1.61, 3.76, 8.39], [2.31, 3.92, 0.21], [6.17, 4.09, 7.92], [1.88, 7.25, 2.25], [1.06, 5.36, 6.06], [8.87, 2.03, 6.46], [0.61, 9.7, 9.49], [3.89, 2.97, 7.78], [6.28, 5.85, 5.9], [0.82, 10.23, 5.05], [9.58, 5.05, 8.96], [4.5, 8.29, 2.45], [8.64, 7.58, 6.5], [10.31, 2.07, 8.53], [0.07, 4.92, 3.22], [5.33, 5.27, 2.5], [7.62, 2.46, 9.52], [0.75, 2.65, 6.04], [6.42, 0.03, 0.84], [4.38, 0.41, 9.21], [1.91, 0.69, 7.2], [3.81, 2.3, 2.58], [7.19, 7.2, 0.88], [9.5, 7.8, 9.26], [6.79, 6.63, 8.63], [3.21, 3.04, 5.47], [9.08, 4.82, 5.89], [1.27, 6.05, 10.04], [3.26, 8.41, 10.0], [6.4, 8.72, 6.43], [9.69, 10.25, 7.31], [1.18, 9.96, 1.98], [4.19, 5.46, 10.46], [6.09, 0.64, 3.8], [0.63, 7.93, 7.08], [7.42, 8.56, 3.46], [3.64, 10.7, 1.14], [2.68, 4.85, 2.7], [9.97, 7.83, 4.02], [3.58, 5.86, 8.02], [4.47, 0.39, 6.06], [9.08, 0.17, 4.68], [5.95, 8.99, 9.27], [1.27, 1.15, 0.32], [0.92, 2.23, 3.23], [6.67, 0.76, 7.59], [7.15, 4.32, 0.56], [9.25, 1.5, 1.29], [5.21, 2.31, 0.16], [7.97, 5.8, 2.94], [10.49, 4.01, 0.72], [3.68, 5.72, 5.3], [9.05, 9.16, 1.22], [3.06, 0.25, 3.93], [10.15, 6.6, 0.94], [5.88, 3.13, 5.18], [2.65, 8.23, 4.86], [3.51, 9.04, 7.36]]}}, "density": {"method": "The volume that VASP's r²SCAN+rVV10 gave after the learned potential's quench.", "known_error": "It was 4% from the measured density (root mean square) in 45 oxide glasses and dense films.", "g_per_cm3": 6.85}, "thermal_conductivity": {"method": "Calculated by the harmonic theory of Allen and Feldman, in r²SCAN+rVV10 without spin, by our plane-wave PAW DFT code. That relaxed the cell's atoms again at its volume, to 0.003 eV/Å, and found its force constants by perturbation theory, at 500 eV and Γ. They were interpolated to 4×4×4 wavevectors, with the long-ranged forces of the Born charges. A mode's diffusivity sums its couplings to the others by the heat flux, and we gave that sum's delta function a Gaussian's standard deviation of 1.1 meV, which is four spacings of the lower half of the modes. The modes have Bose–Einstein statistics, and the structure is frozen at every temperature. Anharmonicity, the long free paths of sound waves, any electrons' heat and a film's interfaces are left out.", "known_error": "It usually reads low, and it failed its check on films. For about 55 bulk oxide glasses at room temperature, it gave a median 0.8 of the measured value, and 0.65 to 1.1 for eight in ten. About a quarter of those were measured as diffusivities, which we multiplied by our own heat capacities. For 19 oxide and nitride films the median was 0.8 too, but that range was 0.5 to 1.6, and it predicted the changes between one laboratory's films no better than assuming none. In–Zn and In–Ga–Zn oxides read 0.45 to 0.75, and no oxide of Hf or Zr could be checked. Other temperatures are nearly unchecked, and the cold values can be much lower still, as Si₃N₄'s was at 100 K.", "at_300_k_w_per_m_k": 0.767, "along_x_y_and_z_at_300_k_w_per_m_k": [0.802, 0.781, 0.718], "by_temperature_w_per_m_k": {"100 K": 0.417, "150 K": 0.551, "200 K": 0.648, "250 K": 0.718, "300 K": 0.767, "400 K": 0.828, "500 K": 0.862, "600 K": 0.882}}, "dielectric_response": {"method": "Perturbation theory in r²SCAN+rVV10 by our DFT code, on a shifted 2×2×2 mesh, with the ions' part from the harmonic modes at Γ. One soft mode can dominate that part in a cell.", "known_error": "These weren't themselves checked against measurements. In 356 oxide cells both constants were a median 2% above those of a method in VASP, whose static constant erred by about 25% against measured oxides. That one was 1.6 to 1.8 times too high for five of nine films with much La or Zr, and only 0.4 to 0.6 of the four highest measured constants, those of Nb₂O₅, SrTa₂O₆, LaLuO₃ and a bismuth borate.", "electronic_dielectric_constant": 4.02, "static_dielectric_constant": 15.3, "mean_born_charges_e": {"Al": 2.81, "Hf": 4.85, "In": 3.28, "O": -2.2}}, "run_times": ["r²SCAN+rVV10 relaxation, perturbation theory with a field and Allen–Feldman sums in our DFT code (97 atoms): 662 s on 16 vCPUs (AMD EPYC)."]}